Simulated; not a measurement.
{"formula": "Cs2HoLuS4", "space_group": "P-3m1", "property": "relaxed structure and formation energy", "method": {"name": "r²SCAN+rVV10", "program": "our DFT code"}, "notes": ["A learned potential took the relaxation's first steps, and DFT finished it. No distortion of lower symmetry was looked for, except any that an order of spins or orbitals brings, so the crystal may be unstable against one.", "The hull is built from a list of measured and predicted phases of these elements, in the same method. Most of those were relaxed by a learned potential and then loosely by DFT, which in a few left the potential's cell as it was.", "A label such as S1 counts that element's sites, in the structure's order.", "The formation energy is relative to bcc Cs, hcp Ho (taken without spin, though weak 5d moments would lower that metal by about 20 meV per atom in r²SCAN with 4f frozen), hcp Lu (ferromagnetic in r²SCAN+rVV10, unlike the real metal; the moments lower that metal by about 25 meV per Lu atom) and orthorhombic S₈.", "Our list of phases has no other structure of this formula, so none was compared.", "Ho is calculated as trivalent, with its 4f electrons held in the core, so their moment and levels are left out. Its PAW file is pslibrary's, regenerated with an added f projector that was set by agreement with VASP.", "Holding 4f in the core leaves false steps in formation energy from one lanthanide to the next. The energy above the hull mostly cancels these steps. A frozen 4f shell overstates the lanthanides' contraction. In our r²SCAN tests against measured cells, insulators' volumes were typically 2% too large with Pr or Nd and 1 to 2% too small with Dy to Tm, against 0.5% too large with Y, La or Lu.", "The gap in r²SCAN+rVV10 is usually too narrow, but the 4f levels that are left out, above all Pr's and Tb's, can really lie inside a wide gap, and make the real one narrower still."], "structure": {"cell": {"a": 4.001, "c": 15.984}, "sites": [["Cs", "2d", "1/3", "2/3", 0.2513], ["Ho", "1a", 0, 0, 0], ["Lu", "1b", 0, 0, 0.5], ["S", "2d", "1/3", "2/3", 0.5893], ["S", "2d", "1/3", "2/3", 0.9079]], "relaxed_in": "r²SCAN+rVV10", "before_relaxation": {"source": "a calculated one from the Open Quantum Materials Database", "space_group": "P-3m1", "cell": {"a": 4.052, "c": 16.059}, "sites": [["Cs", "2d", "1/3", "2/3", 0.2509], ["Ho", "1a", 0, 0, 0], ["Lu", "1b", 0, 0, 0.5], ["S", "2d", "1/3", "2/3", 0.5887], ["S", "2d", "1/3", "2/3", 0.9083]]}}, "values": {"formation_energy_eV_per_atom": -2.152, "energy_above_hull_meV_per_atom": 1, "band_gap_eV": 2.42, "gap_is_direct": false, "least_direct_gap_eV": 3.15, "density_g_per_cm3": 5.5, "volume_Å3_per_atom": 27.7, "magnetic_order_without_4f_moments": "none", "dimensions_of_bonding": 3, "is_polar": false, "nearest_neighbours_Å": {"Lu–S": 2.72, "Ho–S": 2.74, "Cs–S": 3.44}, "neighbours": {"Cs": "6 S at 3.44 Å [distorted CsS₆ trigonal prism]", "Ho": "6 S at 2.74 Å [HoS₆ octahedron, angles 86 to 94°]", "Lu": "6 S at 2.72 Å [LuS₆ octahedron, angles 85 to 95°]", "S1": "3 Lu at 2.72 Å and 3 Cs at 3.44 Å", "S2": "3 Ho at 2.74 Å and 3 Cs at 3.44 Å"}, "lowest_mixture_of_other_formulas": [{"formula": "CsHoS2", "space_group": "P6_3/mmc", "share_of_atoms": 0.5, "formation_energy_eV_per_atom": -2.181, "structure_is_from": "the Materials Project"}, {"formula": "CsLuS2", "space_group": "P6_3/mmc", "share_of_atoms": 0.5, "formation_energy_eV_per_atom": -2.125, "structure_is_from": "the Materials Project"}], "energy_above_that_mixture_meV_per_atom": 1}, "notes_on_the_results": {"notes": ["Through its 6 S, Ho shares edges with 6 Ho. Through its 6 S, Lu shares edges with 6 Lu. That count leaves out Cs.", "No moments survive from a start with parallel spins.", "The band gap is indirect, from Γ to M. The least direct gap lies at M."], "on_the_method": {"known_error": "On compounds with a large volume per atom in our tests, it missed measured formation enthalpies by 0.06 eV per atom and volumes by 1.7% on average. Its competing phases and elements may have used any of our builds. Put on one zero, their energies agreed within 0.13 meV per atom in nine of ten, but about one magnetic run in fifty ended in another state."}}, "run_times": {"relaxation_and_ground_state": ["The learned potential PET-OMat, first guess at the structure, which DFT may not use (8 atoms): 9 s on 4 vCPUs (AMD EPYC).", "Our DFT code, r²SCAN+rVV10 single point, 2 runs (8 atoms): 15 s (225 k-points) and 16 s (72 k-points, spin-polarised) on 4 vCPUs (Intel Xeon).", "Our DFT code, r²SCAN+rVV10 relaxation (8 atoms, 72 k-points, 4 steps): 15 s on 4 vCPUs (Intel Xeon).", "Our DFT code, r²SCAN+rVV10 single point with band energies, 2 runs (8 atoms, 72 k-points): 14 s (bands at 11 k-points) and 23 s (bands at 59 k-points) on 4 vCPUs (Intel Xeon).", "Together these used 6.1 vCPU-minutes."]}}